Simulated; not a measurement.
{"formula": "CaPdPt2O6", "space_group": "Cmmm", "property": "surface energy and band edges", "of": {"face": "(1 3 1)", "terminations": ["O, with CaPtO2 at 0.22 Å beneath it as cut", "O, with PdPt at 0.41 Å beneath it as cut"]}, "method": {"name": "r²SCAN on a slab, with HSE06 for the band edges that are marked so", "program": "dft", "known_error": "In our tests on ten faces, ionisation energies were on average 0.4 eV off in HSE06 and 0.8 in r²SCAN, and up to 1.1 and 1.7 too low (MgO), and seven faces' affinities 0.3 and 0.4 eV off on average, and up to 0.9 and 1.2; the surface energy is untested."}, "notes": ["The band edges given are the crystal's own.", "The surface stress is rough: in our test on one face of a metal, it went from 0.8 to 1.9 N/m with the mesh and the thickness.", "The cut breaks 9.4 Pt–O (2.01 to 2.04 Å), 5.6 Ca–O (2.31 to 2.51 Å) and 1.9 Pd–O (2.00 Å) bonds per nm², for the two new faces together.", "The slab's two sides differ, so its energy and stress are their means, and any pair of numbers is in the order of the terminations.", "The slab is bare and stoichiometric. A learned potential (PET-OMat) chose its cut and starting positions, from which r²SCAN relaxed it, with its middle held. A reconstruction may have been missed.", "The values leave out spin–orbit coupling."], "caution": "Some of these results are doubtful; see the notes after them.", "values": {"mean_surface_energy_J_per_m2": 1.67, "ionisation_energy_eV": [5.36, 4.91], "electron_affinity_eV": [4.72, 4.26], "ionisation_energy_hse06_eV": [6.36, 5.28], "electron_affinity_hse06_eV": [4.5, 3.42], "work_function_eV": [5.28, 4.83], "mean_tensile_surface_stress_averaged_over_directions_N_per_m": 0.4, "outer_atoms_move_out_from_slab_middle_A": [{"O": -0.01}, {"O": -0.12}]}, "structure": {"cell": {"a": 7.23, "b": 10.198, "c": 3.206}, "sites": [["Ca", "2a", 0, 0, 0], ["Pd", "2b", 0.5, 0, 0], ["Pt", "4f", 0.25, 0.25, 0.5], ["O", "4j", 0, 0.1631, 0.5], ["O", "8p", 0.2064, 0.3695, 0]], "relaxed_in": "r²SCAN", "starting_structure": "a guess, made by putting other elements into another crystal's structure, and relaxing or resizing it with learned potentials", "slab": {"atoms": 80, "thickness_A": 17.8, "surface_cell": {"a": 7.02, "b": 7.91, "gamma": 106.6}}}, "ground_state": {"method": "r²SCAN", "program": "dft", "energy_above_hull_meV_per_atom": 0, "magnetic_order": "none"}, "notes_on_the_results": {"notes": ["The slab has no gap, because its faces have states of their own or charge passes between them. Moments or a larger reconstruction could open a gap and lower the energy.", "HSE06 was run on a mesh that is coarse for a slab with no gap, so its band edges are less sure.", "HSE06 changes the step in potential across the face by 0.5 eV, far more than usual, so its band edges are less sure.", "The remaining notes are on the crystal's structure and ground state.", "In our tests on compounds of Rh, Ir, Pd, Pt or Au with oxygen or a halogen, so narrow a gap in r²SCAN was typically 45 to 65% narrower than HSE06's, which may itself be too wide."]}, "run_times": {"this_property": ["The learned potential PET-OMat, first guess at the structure, which DFT may not use (10 atoms): 8 s on 4 vCPUs (Intel Xeon).", "The learned potential PET-OMat, screening and relaxations of candidate slabs, 4 runs (at most 128 atoms): from 51 s (1 face) to 8.6 min (13 faces) on 16 vCPUs, summing to 13 min.", "r²SCAN relaxation in a fixed cell, 8 runs (cell with vacuum): from 50 s (60 atoms, 16 k-points, 5 steps) to 7.7 min (80 atoms, 30 k-points, 6 steps) on 16 vCPUs (Intel Xeon), summing to 19 min.", "r²SCAN single point, 17 runs: from 13 s (10 atoms, 1,701 k-points) to 8.5 min (80 atoms, 56 k-points, cell with vacuum) on 16 vCPUs (Intel Xeon), summing to 34 min.", "r²SCAN single point, 5 runs: from 22 s (10 atoms, 275 k-points) to 65 s (40 atoms, 9 k-points, cell with vacuum) on 4 vCPUs (Intel Xeon), summing to 2.9 min.", "r²SCAN single point with band energies, 2 runs (60 atoms, bands at 13 k-points, cell with vacuum): 34 s (16 k-points) and 5.5 min (81 k-points) on 16 vCPUs (Intel Xeon).", "r²SCAN single point with band energies (10 atoms, 150 k-points, bands at 1 k-point): 14 s on 4 vCPUs (Intel Xeon).", "HSE06 single point with band energies (10 atoms, 150 k-points, bands at 4 k-points): 23 s on 16 vCPUs (Intel Xeon).", "HSE06 single point, 3 runs (cell with vacuum): from 1.9 min (40 atoms, 9 k-points) to 4.4 min (50 atoms, 9 k-points) on 16 vCPUs (Intel Xeon), summing to 10 min.", "Together these used 22 vCPU-hours.", "These runs were for 5 cuts of its faces together."]}}